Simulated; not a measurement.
{"fragment": "SiH2I2", "formula": "SiH2I2", "covered_by": "PF3*, 5 in the cell, or 3.7 a nm²", "face": "Mo₃Si(110)", "about": "Part of a network of reactions for the thermal atomic layer deposition of Mo3Si on itself. The slab was cut from the crystal at rev-vdW-DF2's lattice (a = 4.891 Å), and is 6.7 Å thick, with its lowest 44% of atoms held and Si outermost. In rev-vdW-DF2 it had the lowest surface energy of 15 endings of 5 low-index faces that aren't polar, each in its smallest cell, at chemical potentials midway between those of the film's equilibria with its two neighbouring solids. In rev-vdW-DF2's tests of this slab with Cl, CO and an adatom, a finer k-mesh than the energies' moved an energy of adsorption by up to 0.008 eV (0.5%), a wider cell (where the site was the same) by 0.005 eV (0.3%), and more held layers by 0.05 eV (3.1%), where the percentages are of those energies' mean size.", "method": "Plane-wave PAW DFT in our DFT code. rev-vdW-DF2 made the structures and vibrations, from starts that learned potentials proposed, and r²SCAN+rVV10, optB88-vdW and RPBE are single points on those structures. optB88-vdW is close kin to rev-vdW-DF2, so their agreement shows little. RPBE has no dispersion, so it binds large fragments too weakly, to the slab and to each other. A star marks what is adsorbed. Energies are electronic, with no zero-point energy unless they say so. PET-MAD ran with D3 dispersion. The slab is Mo48Si24, with its lowest 32 atoms held, in a cell of 1.35 nm² by 27.5 Å, with a dipole correction. Its k-mesh is 2×2 shifted for structures and 3×3 shifted for energies, which are extrapolated from a Gaussian smearing of 0.2 eV. Each energy had a search for lower electronic states. rev-vdW-DF2's also tested for a magnet, and the other methods have spin only where it found one. In a bond or a structure the slab's atoms are marked (s) and the layer's (l), and z is from the slab's highest atom under the layer alone. Atoms count as bonded within 1.22 times the sum of their covalent radii plus 0.1 Å, and hollows of different stacking aren't told apart. Wavenumbers are with the slab held still, so by the reduced mass the stretch of a bond to one of its atoms is too low, by up to about half where that atom is much the lighter. The layer is held still too, so the stretch of a heavy atom's bond to one of its light atoms can be several times too low. The layer's copies are spectators, and whatever the equation names is added to them. Every structure has that same count, which stay whole on the slab but are arranged anew, and its energy is taken against the layer alone, as its own search arranged it, which needn't be the lowest way. What is added can squeeze the spectators into the rest of a small cell, which can cost more than on a wide face at this coverage. Only a metal atom that is added, bare or in a complex, may bond to spectators, and not if one of its ligands is their like. Any other bond to one counts as another species, and so as another step. Whether such a layer would form, or last at a process's temperature, isn't tested here.", "the_layer_alone_in_rev-vdW-DF2": {"copies_by_their_bonds": {"P to 1 Mo": 5}}, "known_errors": ["Against 9 binding energies of H, O and small molecules on Ru, Rh and Ir, derived from measurements, the mean absolute error was 0.33 eV (29% of the mean size) in rev-vdW-DF2, 0.49 (43%) in r²SCAN+rVV10, 0.33 (29%) in optB88-vdW and 0.29 (25%) in RPBE. In rev-vdW-DF2, all of them were too strong. RPBE's error is mostly that of NH₃ and two alkanes, which it binds too weakly or not at all. In rev-vdW-DF2, 7 differences between them of over 0.2 eV (0.61 on average) were 25% off, and 100% had the right sign. So rev-vdW-DF2 missed our pass mark (0.2 eV and 25%, with differences under 50% off and 85% right in sign). Trends between faces are barely tested. No measured case had a halogen, a precursor or a large ligand, or was on Mo or a compound.", "That check is of clean faces. Among spectators only two values were checked, water's binding among O on Ru and CO's barrier to burning among O on Rh (with 0.44 of a layer, against the measured 0.5), and the mean absolute error was 0.18 eV (20% of the mean size) in rev-vdW-DF2, 0.33 (37%) in r²SCAN+rVV10, 0.18 (21%) in optB88-vdW and 0.27 (30%) in RPBE. These are too few for a pass.", "A lower arrangement may exist. A fragment that is no step's reactant has seldom had such a start.", "Of 161 random states and tops on covered faces, a search twice as long from another seed found one lower by over 0.1 eV for 29 (18%), by 1.12 eV at most, and only a higher one for 25. It found one for 1 of the 2 that had none.", "In 14 random cases with no spin in the narrower cells, VASP's r²SCAN+rVV10 gave the saddles' heights over their two ends within 0.008 eV of this program's on average (1.0% of their mean size), and 0.04 eV at worst."], "search": "The learned potential PET-MAD relaxed 56 starts, and then 32 changes to the lowest. The starts brought the free molecule down onto the layer or into a hole in it, or took its poses from the clean face, so a lower form may lie behind a barrier. Some were set aside, as a spectator rose out of contact with the slab (10 starts); a spectator broke up (2 starts); it broke up (1 start). Another learned potential relaxed the lowest again. DFT relaxed 5 of the proposed structures.", "reaction": "SiH2I2(g) → SiH2I2*", "its_energy_eV": {"covered": {"rev-vdW-DF2": -0.97, "r²SCAN+rVV10": -0.97, "optB88-vdW": -0.97, "RPBE": 1.04, "range": "2.01 eV, 204% of their mean size (0.00 eV without RPBE)", "signs": "differ, but only by RPBE's"}, "clean": {"rev-vdW-DF2": -1.87, "r²SCAN+rVV10": -1.96, "optB88-vdW": -1.75, "RPBE": -0.91}}, "rise_from_the_clean_face_eV": {"rev-vdW-DF2": 0.9, "r²SCAN+rVV10": 0.99, "optB88-vdW": 0.78, "RPBE": 1.95, "range": "1.17 eV, 101% of their mean size (0.21 eV without RPBE)", "signs": "agree"}, "entrance": "PET-MAD pressed the molecule through the layer onto the slab and lifted it off in several ways, and DFT relaxed only the highest point of the lowest one or two, with the height of its centre held and springs that keep its bonds from stretching far, which can raise it. A point whose layer then moved by over 0.8 Å is passed over, so the easiest way in may be lower. It lay 4.8 Å from the slab, and at -0.29 eV against the free molecule in rev-vdW-DF2. So no clear barrier over the gas was seen, but the potential may hide one further in.", "in_rev-vdW-DF2": {"bonded": "I to 1 Mo (×2); Si to 1 Mo and 1 Si; H to 1 Mo", "bonded_on_the_clean_face": "Si to 2 Mo and 2 Si; H to 1 Mo (×2)", "bonds_to_the_slab_Å": {"I1–Mo(s)": [2.88], "Si2–Si(s)": [2.43], "Si2–Mo(s)": [2.76], "H4–Mo(s)": [1.81], "I5–Mo(s)": [2.88]}, "own_bonds_Å": {"I1–Si2": 2.69, "Si2–H3": 1.5, "Si2–H4": 1.66, "Si2–I5": 2.68}, "bader_charge_e": -0.31, "bader_charges_e": {"I1": -0.29, "Si2": 1.42, "H3": -0.59, "H4": -0.54, "I5": -0.29}, "work_function_eV": {"the_layer_alone": 5.36, "with_it": 5.09}, "wavenumbers_cm-1": "50 69 71 73 93 102 176 221 249 254 618 709 1248 1616 2079", "to_the_nearest_spectators_Å": ["I5–F(l) 3.21", "I1–F(l) 3.21", "I5–F(l) 3.36"], "structure_Å": "I1 0.00 0.00 2.35; Si2 -2.60 0.57 1.99; H3 -2.97 0.05 3.35; H4 -3.50 -0.69 1.39; I5 -4.01 2.83 2.35; Mo(s) -0.14 -0.26 -0.52; Mo(s) -3.38 -0.52 -0.41; Si(s) -1.83 1.66 -0.04; Mo(s) -4.20 2.61 -0.52; F(l) -3.83 6.04 2.38; F(l) 2.96 1.24 2.39; F(l) -0.69 3.29 2.13"}, "doubts": ["Some of these results are doubtful; see the notes after them."], "notes_on_the_results": {"doubts": ["In rev-vdW-DF2 2 of 5 starts of SiH2I2* on the clean face didn't stay as they were. The lowest of those became SiHI2* + H*, 0.04 eV below the given state, which may be short-lived.", "On PET-MAD 36 of 112 starts of SiH2I2* on the clean face broke up, so it may split as it lands. Its state is only the lowest that stayed whole."]}, "run_times": ["a search for a fragment's layers with the learned potential PET-MAD (120 atoms): 2,661 s on 16 vCPUs (AMD EPYC).", "anneals by molecular dynamics, and relaxations with a learned potential, and not DFT (92 atoms): 115 s on one shared H100.", "relaxations with a learned potential, and not DFT, 2 runs (92 to 97 atoms): 1 to 2 s each on one shared H100.", "rev-vdW-DF2 relaxation of a slab in our DFT code, 10 runs (92 to 97 atoms): 112 to 687 s each on 16 vCPUs (AMD EPYC, Intel Xeon).", "rev-vdW-DF2 single point on a slab in our DFT code, with a search for lower electronic states, 5 runs (92 to 97 atoms): 29 to 710 s each on 16 vCPUs (AMD EPYC, Intel Xeon).", "a search for a fragment's poses with the learned potential PET-MAD (77 atoms): 943 s on 16 vCPUs (AMD EPYC).", "a search for a fragment's poses among spectators with the learned potential PET-MAD (97 atoms): 892 s on 16 vCPUs (Intel Xeon).", "r²SCAN+rVV10 single point on a slab in our DFT code, with a search for lower electronic states, 3 runs (92 to 97 atoms): 194 to 309 s each on 16 vCPUs (AMD EPYC, Intel Xeon).", "optB88-vdW single point on a slab in our DFT code, with a search for lower electronic states, 3 runs (92 to 97 atoms): 55 to 117 s each on 16 vCPUs (AMD EPYC, Intel Xeon).", "RPBE single point on a slab in our DFT code, with a search for lower electronic states, 3 runs (92 to 97 atoms): 66 to 122 s each on 16 vCPUs (AMD EPYC, Intel Xeon).", "rev-vdW-DF2 force constants of an adsorbate by finite differences in our DFT code (97 atoms): 1,824 s on 16 vCPUs (Intel Xeon).", "rev-vdW-DF2 relaxation with a molecule's height held in our DFT code, with the learned potential PET-MAD choosing the steps, 2 runs (97 atoms): 94 to 202 s each on 16 vCPUs (AMD EPYC)."]}